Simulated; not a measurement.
{"formula": "Ba2SrPd9", "space_group": "R-3m", "property": "electric field gradients and quadrupole couplings", "method": {"name": "r²SCAN", "program": "our DFT code", "known_error": "In our tests on 74 crystals, none a known magnet or with a U, 83 quadrupole couplings lay typically 10% from the measured ones, but small ones can be far off, and in four salts with nearly degenerate d orbitals Fe's Mössbauer splittings were mostly 1.6 to 3 times too large."}, "notes": ["The gradients are for atoms at rest. Vzz is the tensor's principal value of largest size. A coupling is the size of eQVzz/h, for the isotope's tabulated quadrupole moment Q (Stone, IAEA, INDC(NDS)-0833, 2021). A site's number counts its element's sites in the structure's order.", "The gradients are those of the magnetic state, whose order, uneven filling of the orbitals or slight distortion can give a site a gradient or an asymmetry that the structure's symmetry forbids. Where it makes a site's atoms differ, the largest is given. An NQR line leaves out the hyperfine field of that order, which would split it."], "caution": "Some of these results are doubtful; see the notes after them.", "values": {"sites": {"Ba": {"Vzz_1e21_V_per_m2": -0.04, "asymmetry": 0.0, "Vzz_axis": "along c", "isotope": "137Ba", "quadrupole_coupling_size_MHz": 0.229, "highest_NQR_line_MHz": 0.114}, "Sr": {"Vzz_1e21_V_per_m2": 7.56, "asymmetry": 0.0, "isotope": "87Sr", "quadrupole_coupling_size_MHz": 55.7, "highest_NQR_line_MHz": 9.29}, "Pd1": {"Vzz_1e21_V_per_m2": -12.4, "asymmetry": 0.0, "isotope": "105Pd", "quadrupole_coupling_size_MHz": 198, "highest_NQR_line_MHz": 59.4}, "Pd2": {"Vzz_1e21_V_per_m2": -3.34, "asymmetry": 0.0, "isotope": "105Pd", "quadrupole_coupling_size_MHz": 53.3, "highest_NQR_line_MHz": 16.0}, "Pd3": {"Vzz_1e21_V_per_m2": -8.17, "asymmetry": 0.48, "isotope": "105Pd", "quadrupole_coupling_size_MHz": 130, "highest_NQR_line_MHz": 37.6}}}, "structure": {"cell": {"a": 5.52, "c": 27.337}, "sites": [["Ba", "6c", 0, 0, 0.1394], ["Sr", "3a", 0, 0, 0], ["Pd", "3b", 0, 0, 0.5], ["Pd", "6c", 0, 0, 0.3325], ["Pd", "18h", 0.1666, 0.8334, 0.2523]], "relaxed_in": "r²SCAN", "starting_structure": "a calculated one from the Alexandria database"}, "ground_state": {"method": "r²SCAN", "program": "our DFT code", "energy_above_hull_meV_per_atom": 13, "magnetic_order": "ferromagnetic", "kind_of_order_is_decided_in_this_method": false}, "notes_on_the_results": {"notes": ["At Ba, a coarser mesh of k-points changes the gradient by 62%.", "The gradient at Pd1, Pd2 and Pd3 is what is left of large parts that cancel. In our repeats of gradients over 0.3 × 10²¹ V/m² that passed our other checks, our DFT code's and VASP's sizes differed by over a quarter at 3 of 36 sites of Pd and 12 of 55 of Pt.", "At Sr, Pd1, Pd2 and Pd3, a coarser mesh of k-points may change the gradient by up to a quarter, or by 0.04 × 10²¹ V/m² where it is small.", "The remaining notes are on the crystal's structure and ground state.", "The magnetic order is undecided, since the lowest states are too close to rank with confidence. DFT often gives a metal weak moments that the real one lacks, so this one's may not be real."]}, "run_times": {"this_property": ["Our DFT code, r²SCAN single point with electric field gradients, 2 runs (12 atoms, spin-polarised): 46 s (392 k-points) and 75 s (864 k-points) on 16 vCPUs (AMD EPYC)."]}}